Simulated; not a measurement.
{"formula": "YOF", "space_group": "P2_1/c", "property": "point defect", "of": {"defect": "interstitial H"}, "method": {"name": "DD-RSH-CAM supercell at one k-point, with the atoms held where r²SCAN left them after a search in PBEsol, and corrected for its size", "program": "VASP 6.6.1, with our DFT code for the band gap and the permittivities, and pydefect 0.10.1 for the correction", "known_error": "Hydrogen's levels were 0.13 eV from measured ones on average in eight semiconductors, though in wide gaps it came out deep where a shallow state is also seen."}, "notes": ["Charges from +1 to −1 were calculated, in a supercell of 72 atoms whose images lie 10.2 Å apart. There, at one mean-value k-point, away from Γ, VASP relaxed eleven defect structures with PBEsol, and then, with r²SCAN, the best at each charge that the defect held. A relaxation stops, often at its first step in the second functional, once it is predicted to gain under 4 meV more in the first or 8 meV in the second, and that gain is counted. One that runs out of steps may have up to 50 meV left. The size correction (after Kumagai and Oba) uses a static permittivity of 7.5 to 11.3 by axis.", "Only its likeliest places were calculated, so a lower one may have been missed. Only the nearest neighbours are listed, so longer bonds may be left out.", "In our tests on nine oxides of Zn, Cd or main-group metals, DD-RSH-CAM's gap was always wider than the measured one, by 0.7 eV on average. So this gap may be too wide, and levels may lie nearer one edge or both than is given.", "The remaining notes are on the crystal's structure and ground state.", "The gap in r²SCAN is typically 20 to 30% too narrow, by our tests."], "structure": {"cell": {"a": 5.607, "b": 5.502, "c": 5.596, "beta": 99.7}, "sites": [["Y", "4e", 0.1953, 0.0245, 0.2863], ["O", "4e", 0.036, 0.7478, 0.51], ["F", "4e", 0.4468, 0.1868, 0.6422]], "relaxed_in": "r²SCAN", "starting_structure": "a calculated one from the Alexandria database"}, "values": {"host_band_gap_eV": 8.61, "stable_charges": [1, -1], "transition_levels": [{"charges": "+1/-1", "above_valence_band_eV": 5.37, "below_conduction_band_eV": 3.23}]}, "ground_state": {"method": "r²SCAN", "program": "our DFT code", "energy_above_hull_meV_per_atom": 6, "magnetic_order": "none"}, "notes_on_the_results": {"notes": ["VASP then ran DD-RSH-CAM on three of the defect's structures and on the perfect cell, with the atoms held. Those are the states that were stable in r²SCAN or might become so, and the hybrid hasn't tested any other charge. The valence-band top is the perfect cell's highest level, moved by r²SCAN's step from its k-point to the true top, and the gap of 8.6 eV is DD-RSH-CAM's by our DFT code. DD-RSH-CAM's share of exact exchange falls from 100% at short range to 33% at long range, which is the inverse of the crystal's electronic permittivity, and is half way between at 0.3 Å.", "As the Fermi level rises through the gap, the defect's charge goes from +1 to −1. (+1/−1) lies 5.37 eV above the valence-band top and 3.23 eV below the conduction-band bottom. It takes more than one electron at once (negative U), and there the charge 0 lies 1.22 eV higher.", "Counting from the valence-band top, the study from r²SCAN's energies, in HSE06's gap of 6.7 eV, has (+1/−1) at 3.77 eV. That puts (+1/−1) 2.89 eV below HSE06's conduction-band bottom.", "At a charge of +1, it has 1 O at 0.99 Å. At a charge of −1, it has 3 Y at 2.43 to 2.62 Å, 4 F at 2.47 to 2.89 Å and 2 O at 2.79 to 2.89 Å, and 2 F atoms have moved 0.7 to 0.8 Å away from it.", "The remaining notes are on the crystal's structure and ground state.", "The crystal lies 6 meV per atom above another structure of this formula, a measured one (COD 2106385) in space group R-3m."]}, "run_times": {"this_property": ["Our DFT code, r²SCAN DFPT permittivity and Born charges with their ground state (12 atoms, 60 k-points, further k-points of its own for the field's response): 5 s on 16 vCPUs (AMD EPYC).", "Our DFT code, RPA@r²SCAN dielectric matrix at one q-point with its ground state (12 atoms, 4 k-points, 710 empty bands, 150 eV screening cutoff): 12 s on 16 vCPUs (AMD EPYC).", "Our DFT code, DD-RSH-CAM single point (12 atoms, 36 k-points): 38 s on 16 vCPUs (AMD EPYC).", "Our DFT code, DD-RSH-CAM's screened stand-in single point with band energies (12 atoms, 36 k-points, bands at 5 k-points): 68 s on 16 vCPUs (AMD EPYC).", "Our DFT code, r²SCAN single point (12 atoms, 60 k-points): 8 s on 4 vCPUs (AMD EPYC).", "Our DFT code, HSE06 single point with band energies (12 atoms, 36 k-points, bands at 5 k-points): 42 s on 16 vCPUs (AMD EPYC).", "Our DFT code, r²SCAN single point with band energies (12 atoms, 126 k-points, bands at 4 k-points): 10 s on 4 vCPUs (AMD EPYC).", "Our DFT code, r²SCAN DFPT Γ-point phonons, permittivity and Born charges with their ground state (12 atoms, 60 k-points, further k-points of its own for the field's response): 19 s on 16 vCPUs (AMD EPYC).", "pydefect, finite-size charge corrections, 13 runs: 2 to 3 s each on 4 vCPUs, summing to 31 s.", "Its runs, timed or not, include those on the perfect crystal, and the semilocal search for the defect's structures."]}}